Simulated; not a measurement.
{"formula": "EuNi4B", "space_group": "P6/mmm", "property": "optical response and colour of a metal", "method": {"name": "r²SCAN", "program": "dft", "known_error": "In our tests on 21 metals, its reflectance near 633 nm missed the measured one by 4 percentage points in the median, but by 19 to 28 in copper, TiN and AuAl₂, and in an earlier test by 38 in VN."}, "notes": ["The spectrum is that of independent particles, without local fields or spin–orbit coupling. The free electrons' damping isn't calculated, but taken as 0.1 eV. The transitions between bands are smeared by 0.1 eV, and their lifetimes, which would smooth peaks and dips, are left out.", "A reflectance is a flat surface's at normal incidence, and the colour is that of its mirror reflection in daylight. They and ε are means over polarisations. The film is free-standing and has that mean ε, and the sunlight is AM1.5G. The sphere is far smaller than the wavelength, and a value for a range is a mean over photon energy.", "These are the figures of the magnetic order that is given, and can change much with that order. The plasma energy and colour can be far off if the moments are false. r²SCAN misplaces the f levels of Eu, so the transitions from or to them are unreliable.", "The lowest plasmon is taken as the first energy at which ε₁ rises through zero with an ε₂ under 2, or under 5 if that zero is sharp.", "The remaining notes are on the crystal's structure and ground state.", "r²SCAN puts Eu's filled 4f levels too high, which narrows the gap of a compound of divalent Eu or closes it, and its volume can be 5% too small. It also binds trivalent Eu too weakly, by about 0.6 eV for each Eu atom beyond its usual error, in our test against measurement.", "r²SCAN can choose the wrong magnetic order in a metal."], "structure": {"cell": {"a": 5.041, "c": 6.825}, "sites": [["Eu", "1a", 0, 0, 0], ["Eu", "1b", 0, 0, 0.5], ["Ni", "2c", "1/3", "2/3", 0], ["Ni", "6i", 0.5, 0, 0.2945], ["B", "2d", "1/3", "2/3", 0.5]], "relaxed_in": "r²SCAN", "starting_structure": "a calculated one from the Materials Project"}, "values": {"unscreened_plasma_energy_of_free_electrons_eV": 2.81, "least_unscreened_plasma_energy_over_polarisations_eV": 2.3, "polarisation_of_plasmon_and_onset": "along c", "lowest_plasmon_eV": null, "interband_onset_eV": null, "reflectance_percent": {"450 nm": 54, "550 nm": 59, "633 nm": 57, "650 nm": 56}, "permittivity_at_633_nm": {"ε1": -1.1, "ε2": 24}, "interband_ε2": {"0.5 eV": 70, "0.75 eV": 56, "1 eV": 41, "1.25 eV": 32, "1.5 eV": 25, "2 eV": 24, "3 eV": 12, "5 eV": 6.6}, "plasmonic_quality_−ε1/ε2_at_633_nm": 0.05, "colour_CIELAB": {"L*": 81, "a*": -2, "b*": 4, "C*": 4}, "sunlight_absorbed_by_an_opaque_piece_percent": 40, "daylight_through_a_10_nm_film_percent": 21, "width_of_hyperbolic_range_eV": 0.0, "absorption_of_a_small_sphere_in_water_um2_per_um3": {"400 to 700 nm": 16, "700 to 1350 nm": 5.0}, "mean_interband_ε2_from_800_to_2500_nm": 43}, "ground_state": {"method": "r²SCAN", "program": "dft", "energy_above_hull_meV_per_atom": 0, "magnetic_order": "ferromagnetic"}, "notes_on_the_results": {"notes": ["The free electrons' plasma energy is 2.81 eV (2.3 across c and 3.6 along c). The plasmon is given for light polarised along c, where the crystal conducts best. That polarisation's ε₁ first rises through zero at 9.10 eV, but with an ε₂ of 2.3 that is too damped to count as a plasmon. With such a loss a zero counts only if its width is under a fifth of its energy, and this one's width is 4.36 eV. That polarisation has no plasmon up to 24 eV.", "For light polarised along c, the ε₂ of the transitions between bands is already over 1 at 0.3 eV, the lowest energy that is looked at, so no onset is given.", "At 633 nm, depending on the polarisation, it reflects 55% across c and 61% along c, a contrast of 6 points.", "The absorption of a small sphere of it in water has no strong, clear peak between 0.5 and 5 eV, but rises to 75 μm² per μm³ by 5 eV. The sphere's plasmon needs ε₁ near −3.5 and a small ε₂.", "From 0.44 eV to 0.77 eV, ε₁ is negative for one polarisation and positive for another, and that is the widest of several such stretches. But to count as hyperbolic it has to be larger in size than ε₂ in both, and no such range is 0.05 eV wide. Within that stretch it comes nearest at 0.60 eV, where ε is 11 + 66i across c and −40 + 68i along c.", "The remaining notes are on the crystal's structure and ground state.", "One structure of this formula that might lie lower, EuNi₄B (structure by analogy, space group Imma, with 36 atoms in its primitive cell), went uncalculated, so the energy above the hull may be too low."]}, "run_times": {"this_property": ["r²SCAN single point with independent-particle optics (12 atoms, 800 k-points, 113 empty bands, spin-polarised): 27 min on 16 vCPUs (AMD EPYC)."]}}